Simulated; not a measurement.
{"formula": "C5H11IN2OS", "space_group": "P-1", "property": "band gap", "method": {"name": "HSE06, without phonons or spin–orbit coupling, but for the values that name the coupling", "program": "dft", "known_error": "In our tests on crystals of molecules or rare-gas atoms, HSE06's gap was 2 to 4.6 eV narrower than our G₀W₀'s and 3.8 narrower than one measured band gap, though 0.3 above one edge of absorption."}, "notes": ["The change that spin–orbit coupling makes to the gap is from HSE06 made self-consistent with it.", "Coordinates of k are in the reciprocal axes of the conventional cell."], "structure": {"cell": {"a": 7.274, "b": 8.585, "c": 8.257, "alpha": 114.15, "beta": 89.94, "gamma": 102.24}, "sites": [["C", "2i", -0.0033, 0.244, 0.4705], ["C", "2i", 0.0284, 0.0247, 0.7657], ["C", "2i", 0.133, 0.2048, 0.8852], ["C", "2i", 0.1488, 0.0567, 0.2246], ["C", "2i", 0.3047, 0.9649, 0.5807], ["H", "2i", 0.0425, 0.4796, 0.679], ["H", "2i", 0.0416, 0.2668, 0.9844], ["H", "2i", 0.1775, 0.2859, 0.8125], ["H", "2i", 0.1893, 0.6466, 0.3481], ["H", "2i", 0.2458, 0.0034, 0.1294], ["H", "2i", 0.2603, 0.2027, 0.9542], ["H", "2i", 0.3008, 0.9402, 0.4401], ["H", "2i", 0.3652, 0.1031, 0.6618], ["H", "2i", 0.3817, 0.6384, 0.1221], ["H", "2i", 0.3902, 0.8854, 0.606], ["H", "2i", 0.4592, 0.543, 0.222], ["O", "2i", 0.397, 0.6381, 0.2394], ["N", "2i", 0.0571, 0.6325, 0.3931], ["N", "2i", 0.113, 0.9169, 0.624], ["S", "2i", 0.2148, 0.2695, 0.3893], ["I", "2i", 0.3528, 0.6955, 0.8432]], "relaxed_in": "r²SCAN+rVV10", "starting_structure": "a measured one from the Crystallography Open Database"}, "values": {"band_gap_eV": 4.56, "gap_type": "direct", "valence_top_at": "zone-boundary point k = (0, 0.5, 0)", "conduction_bottom_at": "zone-boundary point k = (0, 0.5, 0)", "least_direct_gap_eV": 4.56, "band_gap_with_spin_orbit_eV": 4.48, "least_direct_gap_with_spin_orbit_eV": 4.48}, "ground_state": {"method": "r²SCAN+rVV10", "program": "dft", "energy_above_hull_meV_per_atom": 135, "band_gap_eV": 3.74, "band_gap_with_spin_orbit_eV": 3.7, "magnetic_order": "none"}, "run_times": {"this_property": ["HSE06 single point with band energies (42 atoms, 12 k-points, bands at 7 k-points): 38 s on 16 vCPUs (Intel Xeon).", "HSE06 single point (42 atoms, 8 k-points): 8 s on 16 vCPUs (AMD EPYC).", "HSE06+SOC single point (42 atoms, 8 k-points): 2.7 min on 16 vCPUs (Intel Xeon).", "Together these used 55 vCPU-minutes."]}}